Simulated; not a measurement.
{"material": "Al₀.₈₇₅Ga₀.₁₂₅N/AlN on Al₀.₃₇₅Ga₀.₆₂₅N(0001)", "family": "junctions of wurtzite nitrides and oxides", "design": {"substrate": "Al0.375Ga0.625N", "face": "0001", "first": "Al0.875Ga0.125N", "second": "AlN"}, "junction": "Al₀.₈₇₅Ga₀.₁₂₅N/AlN on Al₀.₃₇₅Ga₀.₆₂₅N(0001)", "substrate": "Al0.375Ga0.625N", "face": "0001", "method": "VASP. Each layer is strained to the substrate's lattice and relaxed in r²SCAN+rVV10. Its band edges are HSE06's, plus the shift that spin–orbit coupling gives the valence edge in r²SCAN. A superlattice of the two, relaxed in r²SCAN, lines them up. An alloy's conduction edge is the centre of its lowest unfolded valley.", "check_against_measurements": {"summary": "Against ten measured wurtzite junctions, all with GaN or ZnO as one side, changes in the barrier for holes were worse than predicting none. That comes from ScAlN on GaN, which missed a second-hand value (Jin et al., 2020, as quoted by Lonergan et al., 2026) by 0.79 eV. Our DFT code gives the same barrier within 0.01, and the cause is unchecked. Scandium was left out of these rules after that was seen. The other nine missed by 0.07 on average, where their measured barriers average only 0.11 and none is over 0.25, so they miss the bar too. Of four barriers for electrons, two came out at about half the measured value, and one at over twice it. Larger barriers are unchecked, and the gaps weren't scored.", "properties": {"barrier for electrons": {"bar": "missed, with only four measured junctions against the six needed, which were 0.18 eV off on barriers that average 0.33", "least_change_taken_as_resolved": "0.35 eV"}, "barrier for holes": {"bar": "missed, with an error in a change of 0.25 eV, or 0.09 without one junction with scandium, where predicting no change has 0.17 and the bar is half of that", "least_change_taken_as_resolved": "0.35 eV"}}, "failed": {"barrier for holes, counting one junction with scandium, which was then left out of the family": "an error in a change of 0.25 eV, against a bar of 0.09 and 0.17 for predicting no change"}}, "limits": "The atoms are at rest and the interfaces abrupt. Each layer is taken as coherent and uniform, whether or not it could be grown so. This method's gaps are mostly too small, by up to about 0.3 eV in cubic III–V compounds, 0.5 in cubic II–VI ones and 0.9 in ZnO, so it can close a narrow gap that is really open. On this polar face the layers' polarisation gives them fields. The barriers are the steps at the interfaces, without those. An alloy's small cell can split its top valence bands without any strain, which lifts its valence edge. The small cell also mixes the valleys, so the conduction edge can lie 0.3 eV above the cell's lowest level, and is then uncertain by about 0.1. The line-up is the mean over two cuts of the alloy's cell, of which the first is shown.", "definition": "A barrier is the step in energy that a carrier meets in passing from the first layer into the second, as the mean of the superlattice's two interfaces. For electrons it is the second layer's conduction edge less the first's, and for holes the first layer's valence edge less the second's.", "barriers_eV": {"HSE06": {"electrons": 0.258, "holes": 0.032}, "HSE06 with spin–orbit coupling": {"electrons": 0.258, "holes": 0.033}}, "alignment_as_calculated": "of type I, with both carriers in the first layer, though its smaller barrier is near enough to zero for the method's error to change the type", "fields_along_0001_in_the_superlattices_layers_MV_per_cm": [-1.2, 1.0], "first_layer": {"material": "Al0.875Ga0.125N", "cell": "one special quasirandom structure of 32 atoms", "unstrained_a_by_Vegards_law_A": 3.112, "mean_strain_in_plane_percent": 1.29, "strain_along_growth_axis_percent": -0.63, "mean_tensile_stress_in_plane_GPa": 6.1, "mean_bond_lengths_A": {"Al–N": 1.902, "Ga–N": 1.953}, "band_gap_eV": {"HSE06": 4.996, "HSE06 with spin–orbit coupling": 4.996}, "HSE06_valleys_above_conduction_edge_eV": {"Γ": [0.0], "U": [1.07, 1.07, 1.07], "K": [1.34], "M": [1.74, 1.74, 1.74]}, "r2SCAN_splitting_of_top_two_valence_bands_by_strain_and_the_cells_low_symmetry_eV": 0.278, "structure_before_relaxing": {"cell_A": [[6.304, 0.0, 0.0], [-3.152, 5.459, 0.0], [0.0, 0.0, 9.916]], "symbols": ["Al", "N", "Al", "N", "Al", "N", "Al", "N", "Al", "N", "Al", "N", "Al", "N", "Al", "N", "Al", "N", "Al", "N", "Al", "N", "Ga", "N", "Al", "N", "Al", "N", "Ga", "N", "Al", "N"], "positions_A": [[-0.0, 1.82, 1.239], [-0.0, 1.82, 3.099], [1.576, 0.91, 3.718], [1.576, 0.91, 0.62], [-0.0, 1.82, 6.197], [-0.0, 1.82, 8.057], [1.576, 0.91, 8.676], [1.576, 0.91, 5.578], [-1.576, 4.55, 1.239], [-1.576, 4.55, 3.099], [-0.0, 3.64, 3.718], [-0.0, 3.64, 0.62], [-1.576, 4.55, 6.197], [-1.576, 4.55, 8.057], [-0.0, 3.64, 8.676], [-0.0, 3.64, 5.578], [3.152, 1.82, 1.239], [3.152, 1.82, 3.099], [4.728, 0.91, 3.718], [4.728, 0.91, 0.62], [3.152, 1.82, 6.197], [3.152, 1.82, 8.057], [4.728, 0.91, 8.676], [4.728, 0.91, 5.578], [1.576, 4.55, 1.239], [1.576, 4.55, 3.099], [3.152, 3.64, 3.718], [3.152, 3.64, 0.62], [1.576, 4.55, 6.197], [1.576, 4.55, 8.057], [3.152, 3.64, 8.676], [3.152, 3.64, 5.578]]}, "structure_after_relaxing": {"cell_A": [[6.304, 0.0, 0.0], [-3.152, 5.459, 0.0], [0.0, 0.0, 9.929]], "symbols": ["Al", "N", "Al", "N", "Al", "N", "Al", "N", "Al", "N", "Al", "N", "Al", "N", "Al", "N", "Al", "N", "Al", "N", "Al", "N", "Ga", "N", "Al", "N", "Al", "N", "Ga", "N", "Al", "N"], "positions_A": [[0.007, 1.822, 1.23], [0.006, 1.82, 3.127], [1.576, 0.908, 3.7], [1.576, 0.91, 0.641], [0.003, 1.821, 6.171], [0.035, 1.841, 8.072], [1.576, 0.91, 8.665], [1.576, 0.907, 5.605], [-1.576, 4.551, 1.218], [-1.576, 4.553, 3.117], [-0.004, 3.639, 3.689], [-0.003, 3.637, 0.65], [-1.576, 4.55, 6.182], [-1.576, 4.549, 8.094], [-0.006, 3.637, 8.676], [-0.038, 3.621, 5.584], [3.145, 1.822, 1.23], [3.146, 1.82, 3.127], [4.728, 0.913, 3.685], [4.728, 0.912, 0.71], [3.149, 1.821, 6.171], [3.117, 1.841, 8.072], [4.728, 0.917, 8.681], [4.728, 0.95, 5.587], [1.576, 4.542, 1.226], [1.576, 4.546, 3.129], [3.156, 3.639, 3.689], [3.155, 3.637, 0.65], [1.576, 4.547, 6.174], [1.576, 4.51, 8.13], [3.158, 3.637, 8.676], [3.19, 3.621, 5.584]]}}, "second_layer": {"material": "AlN", "cell": "four atoms", "unstrained_a_by_Vegards_law_A": 3.102, "mean_strain_in_plane_percent": 1.61, "strain_along_growth_axis_percent": -0.95, "mean_tensile_stress_in_plane_GPa": 7.5, "mean_bond_lengths_A": {"Al–N": 1.903}, "band_gap_eV": {"HSE06": 5.286, "HSE06 with spin–orbit coupling": 5.286}, "HSE06_valleys_above_conduction_edge_eV": {"Γ": [0.0], "U": [0.9, 0.9, 0.9], "K": [1.05], "M": [1.56, 1.56, 1.56]}, "r2SCAN_splitting_of_top_two_valence_bands_eV": 0.424, "structure_before_relaxing": {"cell_A": [[3.152, 0.0, 0.0], [-1.576, 2.73, 0.0], [0.0, 0.0, 4.923]], "symbols": ["Al", "N", "Al", "N"], "positions_A": [[-0.0, 1.82, 1.231], [-0.0, 1.82, 3.077], [1.576, 0.91, 3.692], [1.576, 0.91, 0.615]]}, "structure_after_relaxing": {"cell_A": [[3.152, 0.0, 0.0], [-1.576, 2.73, 0.0], [0.0, 0.0, 4.923]], "symbols": ["Al", "N", "Al", "N"], "positions_A": [[0.0, 1.82, 1.203], [-0.0, 1.82, 3.104], [1.576, 0.91, 3.665], [1.576, 0.91, 0.643]]}}, "superlattice_before_relaxing": {"cell_A": [[6.304, 0.0, 0.0], [-3.152, 5.459, 0.0], [0.0, 0.0, 29.663]], "symbols": ["Al", "N", "Al", "N", "Al", "N", "Al", "N", "Al", "N", "Al", "N", "Al", "N", "Al", "N", "Al", "N", "Al", "N", "Al", "N", "Ga", "N", "Al", "N", "Al", "N", "Ga", "N", "Al", "N", "Al", "N", "Al", "N", "Al", "N", "Al", "N", "Al", "N", "Al", "N", "Al", "N", "Al", "N", "Al", "N", "Al", "N", "Al", "N", "Al", "N", "Al", "N", "Al", "N", "Al", "N", "Al", "N", "Al", "N", "Al", "N", "Al", "N", "Al", "N", "Al", "N", "Al", "N", "Al", "N", "Al", "N", "Al", "N", "Al", "N", "Al", "N", "Al", "N", "Al", "N", "Al", "N", "Al", "N", "Al", "N"], "positions_A": [[0.007, 1.822, 1.23], [0.006, 1.82, 3.127], [1.576, 0.908, 3.7], [1.576, 0.91, 0.641], [0.003, 1.821, 6.171], [0.035, 1.841, 8.072], [1.576, 0.91, 8.665], [1.576, 0.907, 5.605], [-1.576, 4.551, 1.218], [-1.576, 4.553, 3.117], [-0.004, 3.639, 3.689], [-0.003, 3.637, 0.65], [-1.576, 4.55, 6.182], [-1.576, 4.549, 8.094], [-0.006, 3.637, 8.676], [-0.038, 3.621, 5.584], [3.145, 1.822, 1.23], [3.146, 1.82, 3.127], [4.728, 0.913, 3.685], [4.728, 0.912, 0.71], [3.149, 1.821, 6.171], [3.117, 1.841, 8.072], [4.728, 0.917, 8.681], [4.728, 0.95, 5.587], [1.576, 4.542, 1.226], [1.576, 4.546, 3.129], [3.156, 3.639, 3.689], [3.155, 3.637, 0.65], [1.576, 4.547, 6.174], [1.576, 4.51, 8.13], [3.158, 3.637, 8.676], [3.19, 3.621, 5.584], [0.007, 1.822, 11.159], [0.006, 1.82, 13.056], [1.576, 0.908, 13.629], [1.576, 0.91, 10.57], [-1.576, 4.551, 11.148], [-1.576, 4.553, 13.046], [-0.004, 3.639, 13.618], [-0.003, 3.637, 10.58], [3.145, 1.822, 11.159], [3.146, 1.82, 13.056], [4.728, 0.913, 13.615], [4.728, 0.912, 10.639], [1.576, 4.542, 11.156], [1.576, 4.546, 13.059], [3.156, 3.639, 13.618], [3.155, 3.637, 10.58], [0.0, 1.82, 16.097], [0.0, 1.82, 17.998], [1.576, 0.91, 18.559], [1.576, 0.91, 15.537], [0.0, 1.82, 21.02], [0.0, 1.82, 22.922], [1.576, 0.91, 23.482], [1.576, 0.91, 20.46], [0.0, 1.82, 25.943], [0.0, 1.82, 27.845], [1.576, 0.91, 28.405], [1.576, 0.91, 25.383], [-1.576, 4.55, 16.097], [-1.576, 4.55, 17.998], [0.0, 3.64, 18.559], [0.0, 3.64, 15.537], [-1.576, 4.55, 21.02], [-1.576, 4.55, 22.922], [0.0, 3.64, 23.482], [0.0, 3.64, 20.46], [-1.576, 4.55, 25.943], [-1.576, 4.55, 27.845], [0.0, 3.64, 28.405], [0.0, 3.64, 25.383], [3.152, 1.82, 16.097], [3.152, 1.82, 17.998], [4.728, 0.91, 18.559], [4.728, 0.91, 15.537], [3.152, 1.82, 21.02], [3.152, 1.82, 22.922], [4.728, 0.91, 23.482], [4.728, 0.91, 20.46], [3.152, 1.82, 25.943], [3.152, 1.82, 27.845], [4.728, 0.91, 28.405], [4.728, 0.91, 25.383], [1.576, 4.55, 16.097], [1.576, 4.55, 17.998], [3.152, 3.64, 18.559], [3.152, 3.64, 15.537], [1.576, 4.55, 21.02], [1.576, 4.55, 22.922], [3.152, 3.64, 23.482], [3.152, 3.64, 20.46], [1.576, 4.55, 25.943], [1.576, 4.55, 27.845], [3.152, 3.64, 28.405], [3.152, 3.64, 25.383]]}, "superlattice_after_relaxing": {"cell_A": [[6.304, 0.0, 0.0], [-3.152, 5.459, 0.0], [0.0, 0.0, 29.663]], "symbols": ["Al", "N", "Al", "N", "Al", "N", "Al", "N", "Al", "N", "Al", "N", "Al", "N", "Al", "N", "Al", "N", "Al", "N", "Al", "N", "Ga", "N", "Al", "N", "Al", "N", "Ga", "N", "Al", "N", "Al", "N", "Al", "N", "Al", "N", "Al", "N", "Al", "N", "Al", "N", "Al", "N", "Al", "N", "Al", "N", "Al", "N", "Al", "N", "Al", "N", "Al", "N", "Al", "N", "Al", "N", "Al", "N", "Al", "N", "Al", "N", "Al", "N", "Al", "N", "Al", "N", "Al", "N", "Al", "N", "Al", "N", "Al", "N", "Al", "N", "Al", "N", "Al", "N", "Al", "N", "Al", "N", "Al", "N", "Al", "N"], "positions_A": [[0.001, 1.819, 1.219], [0.002, 1.818, 3.12], [1.576, 0.909, 3.691], [1.576, 0.91, 0.651], [0.004, 1.821, 6.17], [0.036, 1.841, 8.075], [1.576, 0.91, 8.668], [1.576, 0.908, 5.601], [-1.576, 4.551, 1.218], [-1.576, 4.552, 3.116], [-0.004, 3.639, 3.684], [0.0, 3.64, 0.655], [-1.576, 4.551, 6.178], [-1.576, 4.55, 8.094], [-0.007, 3.637, 8.678], [-0.038, 3.62, 5.582], [3.151, 1.819, 1.219], [3.15, 1.818, 3.12], [4.728, 0.913, 3.688], [4.728, 0.909, 0.656], [3.148, 1.821, 6.17], [3.116, 1.841, 8.075], [4.728, 0.918, 8.68], [4.728, 0.95, 5.59], [1.576, 4.55, 1.223], [1.576, 4.55, 3.127], [3.156, 3.639, 3.684], [3.152, 3.64, 0.655], [1.576, 4.546, 6.174], [1.576, 4.51, 8.134], [3.159, 3.637, 8.678], [3.19, 3.62, 5.582], [0.006, 1.822, 11.164], [0.004, 1.821, 13.064], [1.576, 0.909, 13.63], [1.576, 0.91, 10.578], [-1.576, 4.55, 11.154], [-1.576, 4.55, 13.058], [-0.0, 3.64, 13.626], [-0.003, 3.637, 10.584], [3.146, 1.822, 11.164], [3.148, 1.821, 13.064], [4.728, 0.909, 13.618], [4.728, 0.912, 10.643], [1.576, 4.542, 11.157], [1.576, 4.545, 13.06], [3.152, 3.64, 13.626], [3.155, 3.637, 10.584], [-0.001, 1.819, 16.089], [-0.0, 1.82, 17.991], [1.576, 0.91, 18.555], [1.576, 0.909, 15.529], [-0.0, 1.82, 21.02], [0.0, 1.82, 22.921], [1.576, 0.91, 23.486], [1.576, 0.91, 20.456], [-0.0, 1.82, 25.95], [-0.001, 1.82, 27.852], [1.576, 0.91, 28.416], [1.576, 0.91, 25.387], [-1.576, 4.549, 16.092], [-1.576, 4.549, 17.993], [0.0, 3.639, 18.555], [-0.001, 3.64, 15.527], [-1.576, 4.55, 21.02], [-1.576, 4.55, 22.922], [-0.0, 3.64, 23.485], [0.0, 3.64, 20.457], [-1.576, 4.549, 25.951], [-1.576, 4.549, 27.852], [0.0, 3.64, 28.417], [0.0, 3.64, 25.386], [3.153, 1.819, 16.089], [3.152, 1.82, 17.991], [4.728, 0.91, 18.555], [4.728, 0.91, 15.522], [3.152, 1.82, 21.02], [3.152, 1.82, 22.921], [4.728, 0.91, 23.485], [4.728, 0.91, 20.456], [3.152, 1.82, 25.95], [3.153, 1.82, 27.852], [4.728, 0.91, 28.417], [4.728, 0.91, 25.386], [1.576, 4.55, 16.089], [1.576, 4.55, 17.991], [3.152, 3.639, 18.555], [3.153, 3.64, 15.527], [1.576, 4.55, 21.02], [1.576, 4.549, 22.921], [3.152, 3.64, 23.485], [3.152, 3.64, 20.457], [1.576, 4.55, 25.95], [1.576, 4.55, 27.852], [3.152, 3.64, 28.417], [3.152, 3.64, 25.386]]}, "run_times": ["r²SCAN+rVV10 relaxation of a strained layer in VASP, 2 runs (4 to 32 atoms): 59 to 883 s each on 16 vCPUs (AMD EPYC, Intel Xeon).", "r²SCAN and HSE06 levels of a strained layer in VASP, 2 runs (4 to 32 atoms): 68 to 706 s each on 16 vCPUs (Intel Xeon).", "r²SCAN levels of a strained layer, without and with spin–orbit coupling, in VASP, 2 runs (4 to 32 atoms): 30 to 360 s each on 16 vCPUs (AMD EPYC, Intel Xeon).", "r²SCAN relaxation of the superlattice in VASP, 2 runs (96 atoms): 483 to 594 s each on 60 vCPUs (AMD EPYC, Intel Xeon)."]}